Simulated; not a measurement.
{"formula": "Ge", "space_group": "Fd-3m", "property": "point defect", "of": {"defect": "Bi on Ge's site"}, "method": {"name": "r²SCAN supercell at one k-point, searched from several starting structures in PBEsol, corrected for its size, and set against HSE06's band edges, with the energies of the states that are stable or nearly so from a larger supercell of 128 atoms", "program": "VASP 6.6.1, with our DFT code for the band edges and the permittivity, and pydefect 0.10.1 for the correction", "known_error": "This sort of defect wasn't checked systematically, but donors' levels deeper than 0.1 eV were 0.4 eV from measured ones on average, and anion vacancies' 0.6 eV; formation energies were 0.5 eV off for Schottky and Frenkel pairs, nearly all in halides, and a like calculation of neutral oxygen vacancies was 0.8 eV off; those tests had no larger supercell. This method failed a later check on impurities in Ge, which was that check's only host with a gap under 1 eV. It missed 7 of 21 measured levels, and we allowed at most a fifth. With each missed one put at a band edge, it was off by 24% of the gap on average, and a guess of mid-gap by 23%. That leaves out 9 more, which it hadn't settled or hadn't been run for."}, "notes": ["Spin–orbit coupling is left out, and could move a level in the 6p shell of Bi by half an eV or more, though hardly one in its 6s shell."], "caution": "Some of these results are doubtful; see the notes after them.", "structure": {"origin_choice": 2, "cell": {"a": 5.673}, "sites": [["Ge", "8a", 0.125, 0.125, 0.125]], "relaxed_in": "r²SCAN", "starting_structure": "a measured one from the Crystallography Open Database"}, "values": {"host_band_gap_eV": 0.77, "stable_charges": [1, 0], "transition_levels": [{"charges": "+1/0", "above_valence_band_eV": 0.76, "below_conduction_band_eV": 0.0, "kind": "shallow donor"}], "formation_energy_with_fermi_level_at_valence_band_top_eV": {"+1": 0.97, "0": 1.73, "-1": 2.73}, "formation_energy_with_fermi_level_in_mid_gap_eV": 1.35, "growth_for_these_energies": {"favours_the_defect": "most", "chemical_potentials_from_elements_at_0_K_eV": {"Bi": 0.0, "Ge": 0.0}, "in_equilibrium_with": ["elemental Bi", "elemental Ge"]}}, "measured": ["Measured on Ge (Fd-3m): defect level below the conduction band 0.012 eV (for Bi, donor, impurity concentration below 5e15 cm-3).", "Measured on Ge (Fd-3m): defect level below the conduction band 12.68 meV (for Bi, donor).", "Measured on Ge (Fd-3m): defect level below the conduction band 12.8 meV (for Bi, donor, substitutional).", "Measured on Ge (Fd-3m): defect level below the conduction band 12.8 meV (for Bi, substitutional donor, +/0).", "Measured on Ge (diamond, Fd-3m): defect level below the conduction band 0.013 eV (for Bi, shallow donor)."], "ground_state": {"method": "r²SCAN", "program": "our DFT code", "energy_above_hull_meV_per_atom": 0, "magnetic_order": "none"}, "notes_on_the_results": {"notes": ["Charges from +1 to −1 were calculated, in a supercell of 54 atoms whose images lie 12.0 Å apart. There, at one mean-value k-point, away from Γ, VASP relaxed twelve defect structures with PBEsol, and then, with r²SCAN, the best at each charge that the defect held. A relaxation stops, often at its first step in the second functional, once it is predicted to gain under 4 meV more in the first or 8 meV in the second, and that gain is counted. One that runs out of steps may have up to 50 meV left. The size correction (after Kumagai and Oba) uses a static permittivity of 17.5. Across a direct gap of only 0.37 eV that permittivity may be too large, and so the correction too small.", "Aligned by the mean electrostatic potential, HSE06's valence-band top lies 0.12 eV below r²SCAN's, and its conduction-band bottom 0.24 eV above r²SCAN's, whose gap is 0.41 eV with the supercell's settings. Unless it is said below, a deep level stays put while those edges move, so its depth changes by that edge's shift.", "With r²SCAN, VASP also relaxed the states that are stable or nearly so in a larger supercell, of 128 atoms whose images lie 16.0 Å apart, and corrected them likewise. That changed their energies by −0.03 eV at +1 and +0.06 eV at −1. The results include those changes, while the structures and any other state's energy are the first cell's. Counting from the valence-band top, the first cell alone gave (+1/0) shallow, under 0.01 eV from the conduction-band bottom by a hydrogen-like model.", "The level (+1/0) is shallow: no deeper state of its electron was found by a search that began in PBEsol, and a hydrogen-like model with a calculated band mass of 0.048 free-electron masses binds it by under 0.01 eV. No negative state was found to be stable in the gap (though the crossing (+1/−1) lies only 0.11 eV inside the conduction band).", "At a charge of +1, it has 4 Ge at 2.68 Å, where Ge had 4 Ge at 2.46 Å.", "At a charge of −1 it or the atoms near it can rearrange, but the best such structure that was found misses being stable by 0.23 eV where it comes nearest: it has 4 Ge at 2.74 to 3.23 Å, where Ge had 4 Ge at 2.46 Å, and lies 0.7 Å off the site, and one Ge atom has moved 1.4 Å away from the defect's site.", "These energies put the crystal 1 meV per atom above its competing phases of other formulas, which is within the functional's error, so it is taken as level with them, which narrows the chemical potentials' range or fixes them.", "With so narrow a gap in r²SCAN the bands are far from parabolic, so the band mass is rough, and so is a shallow level's depth. Only the nearest neighbours are listed, so longer bonds may be left out.", "The functionals r²SCAN, HSE06 and DD-RSH-CAM agree that this defect can turn positive (a donor level), and that it is stable at a charge of +1 and 0. A level counts here however deep it is, and needn't dope the crystal. The one level that can be compared is (+1/0): r²SCAN, HSE06 and DD-RSH-CAM make it shallow by the same hydrogen-like model, and differ by 1% of the gap. These results aren't independent: each hybrid starts from r²SCAN's structures and spins and tries no other charge, and r²SCAN takes HSE06's band edges.", "Across a series of dopants on Ge's site in this crystal, r²SCAN, HSE06 and DD-RSH-CAM mostly agree on the trend of the levels that all three give as values. Among 17 dopants, 51 pairs of those levels have the same charges and lie at least 5% of the gap apart in some functional, and all three put 48 of these pairs in the same order. That leaves out any level that one of them doesn't settle, on which they may agree less. On whether a dopant can turn positive, negative, both or neither anywhere in the gap, they agree for 21 of the 24 whose stable charges all three give.", "The remaining notes are on the crystal's structure and ground state.", "In r²SCAN, a gap as narrow as this crystal's is often half the real one, or less."]}, "run_times": {"this_property": ["Our DFT code, r²SCAN single point (2 atoms, 6×6×6 k-mesh): 4 s on 4 vCPUs (Intel Xeon).", "Our DFT code, HSE06 single point with band energies (2 atoms, 7×7×7 k-mesh, bands at 3 k-points): 10 s on 16 vCPUs (AMD EPYC).", "Our DFT code, r²SCAN single point with band energies (2 atoms, 7×7×7 k-mesh, bands at 4 k-points): 5 s on 4 vCPUs (Intel Xeon).", "Our DFT code, r²SCAN DFPT Γ-point phonons, permittivity and Born charges with their ground state (2 atoms, 9×9×9 k-mesh, further k-points of its own for the field's response): 20 s on 4 vCPUs (Intel Xeon).", "pydefect, finite-size charge corrections, 13 runs: 2 to 3 s each on 4 vCPUs (AMD EPYC), summing to 33 s.", "Its runs, timed or not, include those on the perfect crystal, and any on an element, but not those behind its hull of competing phases."]}}